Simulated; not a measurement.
{"formula": "Rb2TiSe3", "space_group": "P-1", "property": "refractive index and optical absorption", "method": {"name": "r²SCAN+rVV10 by independent particles, moved to HSE06's gap, without excitons, local fields, phonons or spin–orbit coupling", "program": "dft", "known_error": "In our tests on 54 crystals with direct gaps over 1.2 eV, it missed the refractive index measured below the gap by 3% on average, while Abbe numbers were about a quarter too high, and absorption near the edge was often only half the measured."}, "notes": ["The onsets share the error of HSE06's gap. In our tests on 150 semiconductors to which it gave 1 to 4 eV, HSE06 missed the measured gap by 0.3 eV on average, and was up to about 1 eV too narrow in ionic ones.", "Coordinates of k are in the reciprocal axes of the conventional cell.", "The remaining notes are on the crystal's structure and ground state.", "The gap in r²SCAN+rVV10 is typically 20 to 30% too narrow, by our tests."], "structure": {"cell": {"a": 7.121, "b": 7.641, "c": 8.923, "alpha": 72.8, "beta": 69.95, "gamma": 66.08}, "sites": [["Rb", "2i", 0.0867, 0.1954, 0.1373], ["Rb", "2i", 0.3467, 0.5449, 0.3117], ["Ti", "2i", 0.3701, 0.0562, 0.6809], ["Se", "2i", 0.1635, 0.3722, 0.7259], ["Se", "2i", 0.2759, 0.949, 0.491], ["Se", "2i", 0.3825, 0.8242, 0.918]], "relaxed_in": "r²SCAN+rVV10", "starting_structure": "a guess, made by putting other elements into another crystal's structure, and relaxing or resizing it with learned potentials"}, "values": {"refractive_index_at_long_wavelengths": 2.13, "electronic_permittivity": 4.53, "refractive_index_at_589_nm": 2.36, "refractive_index_at_589_nm_by_polarisation": {"at 7° from a": 2.21, "nearly perpendicular to the ac plane": 2.38, "nearly perpendicular to the ab plane": 2.49}, "birefringence_at_long_wavelengths": 0.226, "birefringence_at_589_nm": 0.278, "abbe_number": null, "onset_of_direct_absorption_at_1_per_μm_eV": 2.24, "onset_above_band_gap_eV": 0.13, "onset_of_direct_absorption_at_10_per_μm_eV": 3.0, "direct_absorption_at_589_nm_per_μm": 0, "efficiency_of_an_ideal_solar_cell_0.5_μm_thick_by_direct_absorption_percent": 16.6}, "ground_state": {"method": "r²SCAN+rVV10", "program": "dft", "energy_above_hull_meV_per_atom": 16, "magnetic_order": "none"}, "notes_on_the_results": {"notes": ["Every transition is moved up by 0.69 eV, which makes the least direct gap 2.13 eV, as in HSE06. That is also its band gap, to within 0.02 eV.", "The transition across r²SCAN+rVV10's least direct gap, at a point near k = (0.02, 0.31, 0.27), is forbidden or nearly so: its Kane energy 2|p|²/m is under 0.01 eV. The first transition at that point whose mean Kane energy is 1 eV or more lies 2.75 eV higher.", "Some polarisation reaches 1 per μm at 2.17 eV, and at 2.35 eV all of them do, a spread of 0.19 eV. The first polarisation lies at 19° from c and the last at 34° from b, 79° apart.", "Up to 9 eV, the mean ε₂, smoothed by 0.1 eV, has peaks of 3.1 at 3.2 eV, 7.6 at 4.0 eV, 4.7 at 4.9 eV and 3.3 at 6.5 eV.", "The mean index rises by 0.1564 from 656 to 486 nm, for an Abbe number of 8.7, which doesn't count, since the crystal absorbs at or near those wavelengths.", "Sunlight (AM1.5G) offers 12.3 mA/cm² above the band gap of 2.11 eV, of which a film 500 nm thick on a mirror, with no reflection at its front, absorbs 10.0. With only the radiative loss of a perfect absorber with that gap, a film's efficiency would be 16.6%.", "The remaining notes are on the crystal's structure and ground state.", "The crystal lies 16 meV per atom above another structure of this formula, one from Alexandria in space group C2/c."]}, "run_times": {"this_property": ["HSE06 single point with band energies (12 atoms, 48 k-points, bands at 6 k-points): 30 s on 32 vCPUs (Intel Xeon).", "r²SCAN+rVV10 single point with independent-particle optics (12 atoms, 48 k-points, 159 bands, k·p interpolation between the k-points): 38 s on 16 vCPUs (Intel Xeon).", "r²SCAN+rVV10 single point with independent-particle optics (12 atoms, 48 k-points, 1 k-point for the optics, 31 empty bands): 15 s on 16 vCPUs (AMD EPYC).", "Together these used 30 vCPU-minutes."]}}